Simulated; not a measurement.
{"formula": "PtGa2I4Br4", "space_group": "C2/m", "property": "orbital make-up of the electronic states", "method": {"name": "r²SCAN+rVV10, with Löwdin's projections of the states", "program": "our DFT code", "known_error": "In our tests on 61 crystals, our DFT code and VASP agreed within 0.05 eV on a centre and 1 point on a share nine times in ten, but another choice of orbitals often changes a share by 10 to 60% of itself, and typically moves a centre by 0.1 eV, or by 0.3 for an early metal's d and 0.7 for a metal's p."}, "notes": ["Our DFT code projects the states on free atoms' orbitals, made orthogonal by Löwdin's method, and our own script averages over energy, so counts and shares are approximate.", "A shell's centre is the mean energy of the middle 80% of its filled states, over all its element's atoms, and its marks are the means around their 10% and 90% points. Its count includes its share of the bonds, so a formally empty shell has one too.", "The shares of the highest filled and the lowest empty state are means over any states that are degenerate with them. Those within 0.3 eV can differ, since a flatter band nearby can outweigh that state.", "The rest of the states lies in shells that aren't named, such as most elements' outer s, or in no orbital, as between the atoms. Most metals' empty p shells aren't projected on, so their neighbours' counts and shares take in part of that weight.", "These states are calculated without spin–orbit coupling, which would split Br 4p, I 5p and Pt 5d.", "The remaining notes are on the crystal's structure and ground state.", "With spin–orbit coupling a gap in r²SCAN+rVV10 is usually too narrow, so it needn't be nearer the real one than the gap without."], "caution": "The crystal's structure or ground state is in some doubt; see the notes after the results.", "structure": {"cell": {"a": 13.214, "b": 7.891, "c": 7.337, "beta": 93.25}, "sites": [["Pt", "2a", 0, 0, 0], ["Ga", "4i", 0.214, 0, 0.3484], ["I", "8j", 0.1172, 0.2334, 0.1516], ["Br", "4i", 0.1624, 0, 0.6433], ["Br", "4i", 0.386, 0, 0.3278]], "relaxed_in": "r²SCAN+rVV10", "starting_structure": "a calculated one from the Open Quantum Materials Database"}, "values": {"filled_shells": {"Pt 5d": {"electrons_per_atom": 8.9, "centre_eV": -1.81, "lower_mark_eV": -4.3, "upper_mark_eV": -0.2}, "Ga 4s": {"electrons_per_atom": 1.0, "centre_eV": -7.39, "lower_mark_eV": -14.5, "upper_mark_eV": -4.7}, "Ga 4p": {"electrons_per_atom": 1.7, "centre_eV": null, "lower_mark_eV": null, "upper_mark_eV": -2.0}, "I 5p": {"electrons_per_atom": 5.0, "centre_eV": -2.38, "lower_mark_eV": -4.8, "upper_mark_eV": -0.6}, "Br 4p": {"electrons_per_atom": 5.3, "centre_eV": -1.97, "lower_mark_eV": -4.2, "upper_mark_eV": -0.9}}, "shares_within_0.3_eV_of_the_valence_band_top_percent": {"I 5p": 51, "Pt 5d": 41, "Br 4p": 6, "the rest": 1}, "shares_within_0.3_eV_of_the_conduction_band_bottom_percent": {"I 5p": 53, "Pt 5d": 36, "Br 4p": 3, "Ga 4p": 2, "the rest": 6}, "shares_of_the_highest_filled_state_percent": {"I 5p": 57, "Pt 5d": 37, "Br 4p": 4, "the rest": 1}, "shares_of_the_lowest_empty_state_percent": {"I 5p": 51, "Pt 5d": 37, "Br 4p": 3, "Ga 4p": 2, "the rest": 7}}, "ground_state": {"method": "r²SCAN+rVV10", "program": "our DFT code", "energy_above_hull_meV_per_atom": 14, "magnetic_order": "none"}, "notes_on_the_results": {"notes": ["Part of Ga 4p lies far down, among the s bands, which pull its lower mark down to −14.2 eV, and can pull its centre too, which comes out at −6.14 eV, so neither is given as a value.", "Energies are from the valence-band top, and states are counted down to −12 eV, or −17 for Ga 4s, Ga 4p, I 5p and Br 4p. A shell may have gaps between its marks, so its centre is a mean and needn't be a level. Weight in a distant band can pull a mark far out, and the centre too.", "The remaining notes are on the crystal's structure and ground state.", "In our tests on crystals of molecules, so narrow a gap in r²SCAN+rVV10 was typically 25 to 40% narrower than HSE06's."]}, "run_times": {"this_property": ["Our DFT code, r²SCAN+rVV10 single point with density of states (11 atoms, 4×4×4 k-mesh, 8×8×8 k-mesh for the density of states): 53 s on 16 vCPUs (Intel Xeon)."]}}